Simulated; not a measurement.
{"formula": "Nb4AlC3", "space_group": "P6_3/mmc", "property": "relaxed structure and ground state", "method": {"name": "r²SCAN+D3", "program": "dft", "in_general": "The crystal is relaxed with density functional theory in a plane-wave PAW code, using r²SCAN+D3, with spin. That is r²SCAN, a meta-GGA functional, with the D3(BJ) correction for dispersion forces. DFT starts from a learned potential's guess (PET-MAD or PET-OMat) where that lies near the starting structure, and from the starting structure too where the guess goes far. A few collinear magnetic orders are tried wherever a moment survives, and the relaxation keeps the starting symmetry unless such an order lowers it. All this is at 0 K, for perfectly ordered crystals, without zero-point energy, spin–orbit coupling or a Hubbard U. D3 adds an attraction between pairs of atoms, whose strength goes by their elements and their numbers of neighbours. It is used with Becke–Johnson damping and without its three-body term. D4 has one, but its pair terms differ too, since they depend on charges and have other fitted numbers. In the binding between layers, chains or molecules, that difference outweighed the triples in about half of 38 crystals that we compared. For some elements the pairs' strength can change abruptly with the number of neighbours, which put steps of up to 75 meV per atom in the energies of their measured crystals as we scaled the cells. Such steps turned up with Cr, Mn, Fe, Co, Ni, Ge, Mo, Tc, Ru, Pd, In, Sn, W, Re, Tl and Pb, though seldom with some of them."}, "values": {"volume_Å3_per_atom": 12.81, "density_g_per_cm3": 7.04, "formation_energy_eV_per_atom": -0.657, "band_gap_eV": 0.0, "magnetic_order": "none"}, "structure": {"cell": {"a": 3.13, "c": 24.163}, "sites": [["Nb", "4e", 0, 0, 0.1574], ["Nb", "4f", "1/3", "2/3", 0.0552], ["Al", "2c", "1/3", "2/3", 0.25], ["C", "2a", 0, 0, 0], ["C", "4f", "1/3", "2/3", 0.6085]], "relaxed_in": "r²SCAN+D3", "starting_structure": "a calculated one from the Materials Project", "before_relaxation": {"space_group": "P6_3/mmc", "cell": {"a": 3.16, "c": 24.365}, "sites": [["Nb", "4e", 0, 0, 0.1572], ["Nb", "4f", "1/3", "2/3", 0.0552], ["Al", "2c", "1/3", "2/3", 0.25], ["C", "2a", 0, 0, 0], ["C", "4f", "1/3", "2/3", 0.6087]]}}, "notes_on_the_results": {"notes": ["Relaxed Nb₄AlC₃: space group P6_3/mmc, 16 atoms in the primitive cell, 12.81 Å³ per atom, 7.04 g/cm³", "Neighbours: Nb1 has 3 C at 2.16 Å, 3 Al at 2.88 Å and 9 Nb (3 at 3.06 and 6 at 3.13 Å). Nb2 has 6 C (3 at 2.22 and 3 at 2.25 Å) and 12 Nb (3 at 3.06, 6 at 3.13 and 3 at 3.22 Å) [NbC₆ octahedron]. Al has 6 Nb at 2.88 Å and 6 Al at 3.13 Å [anticuboctahedron]. C1 has 6 Nb at 2.25 Å. C2 has 6 Nb (3 at 2.16 and 3 at 2.22 Å).", "Formation energy: −0.657 eV per atom, from bcc Nb (space group Im-3m), fcc Al (space group Fm-3m) and graphite (space group P6_3/mmc).", "Magnetism: no moments. No lower state came from starting with parallel spins.", "Band gap (r²SCAN+D3): none, so it is a metal. Its electrons could fill whole bands, but these overlap the next by at least 1.51 eV. The density of states at the Fermi level, averaged over about 0.1 eV, is 0.28 per eV per atom."]}, "run_times": {"this_calculation": ["r²SCAN+D3 single point, 5 runs (16 atoms): from 8 s (49 k-points, spin-polarised) to 16 s (512 k-points) on 4 vCPUs (AMD EPYC), summing to 59 s.", "r²SCAN+D3 relaxation (16 atoms, 288 k-points, 5 steps): 6 s on 16 vCPUs (AMD EPYC).", "r²SCAN+D3 single point with band energies (16 atoms, 338 k-points, bands at 116 k-points): 32 s on 16 vCPUs (Intel Xeon).", "s-dftd3, D3 dispersion energies at several volumes (16 atoms): 1 s on 4 vCPUs (AMD EPYC).", "Together these used 14 vCPU-minutes."]}}